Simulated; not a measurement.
{"formula": "C10H10FeN12O2", "space_group": "P2_1/c", "property": "effective masses", "method": {"name": "r²SCAN+rVV10 without spin–orbit coupling or phonons, as the bare bands' conductivity masses, averaged over each edge's carriers at 300 K", "program": "The DFT code and BoltzTraP2 26.3.1"}, "notes": ["A carrier's mass is the harmonic mean over directions.", "The distance to the next band is the least at one k-point, among the states within 0.1 eV of the edge.", "A density-of-states mass gives the effective density of states at 300 K, and can lie under the conductivity mass where a band isn't parabolic.", "Values are capped at 50 mₑ. A heavier mass is only rough, and the interpolation's noise can make it far too light."], "caution": "Some of these results are doubtful; see the notes after them.", "structure": {"cell": {"a": 6.119, "b": 10.773, "c": 10.415, "beta": 108.8}, "sites": [["Fe", "2a", 0, 0, 0], ["C", "4e", 0.0491, 0.2474, 0.57], ["C", "4e", 0.1162, 0.7027, 0.3729], ["C", "4e", 0.1251, 0.1254, 0.5828], ["C", "4e", 0.2742, 0.2101, 0.9382], ["C", "4e", 0.3486, 0.1671, 0.4523], ["O", "4e", 0.2401, 0.5254, 0.6782], ["N", "4e", 0.1243, 0.1678, -0.0025], ["N", "4e", 0.1813, 0.5846, 0.4012], ["N", "4e", 0.2228, 0.7466, 0.7928], ["N", "4e", 0.2758, 0.0841, 0.525], ["N", "4e", 0.334, 0.5629, 0.3362], ["N", "4e", 0.3574, 0.664, 0.2714], ["H", "4e", 0.0591, 0.0601, 0.6406], ["H", "4e", 0.2366, 0.6078, 0.7222], ["H", "4e", 0.3358, 0.1442, 0.8794], ["H", "4e", 0.396, 0.5121, 0.6744], ["H", "4e", 0.4697, 0.1354, 0.403]], "relaxed_in": "r²SCAN+rVV10", "starting_structure": "a measured one from the Crystallography Open Database"}, "values": {"electron_mass_mₑ": 2.4, "electron_masses_by_direction_mₑ": {"along b": 1.8, "at 7° from c": 1.8, "at 7° from the normal to the bc plane": 7.7}, "electron_density_of_states_mass_mₑ": 2.6, "effective_density_of_conduction_states_at_300_K_per_cm3": 1.1e+20, "conduction_bottom_at": "Γ", "distance_to_the_next_conduction_band_eV": 0.13, "hole_mass_mₑ": "over 50", "hole_masses_by_direction_mₑ": {"along b": "over 50", "at 5° from c": "over 50", "at 5° from the normal to the bc plane": "over 50"}, "hole_density_of_states_mass_mₑ": 22, "effective_density_of_valence_states_at_300_K_per_cm3": 2.6e+21, "valence_top_at": "Γ", "distance_to_the_next_valence_band_eV": 0.0}, "ground_state": {"method": "r²SCAN+rVV10", "program": "dft", "energy_above_hull_meV_per_atom": 255, "magnetic_order": "none"}, "notes_on_the_results": {"notes": ["Holes, whose edge lies at Γ: 75 mₑ along b, 78 at 5° from c and 420 at 5° from the normal to the bc plane, with a harmonic mean of 110. Their density-of-states mass, with all bands and valleys, is 22.2 mₑ. At the edge's own wavevector, the next band lies 0.04 eV lower. Among the states within 0.1 eV of the edge, that vertical distance falls to zero.", "The gap of these bands, 1.20 eV, is well under HSE06's with spin–orbit coupling, 2.62, so their edges may be other states than the real ones, or have other shapes.", "The remaining notes are on the crystal's structure and ground state.", "Its volume ends 10% smaller and its cell's b ends 6% shorter than in the measured structure from which it began. The calculation leaves out thermal and zero-point expansion.", "In our tests on crystals of molecules, so narrow a gap in r²SCAN+rVV10 was typically 40 to 50% narrower than HSE06's."], "on_the_method": {"known_error": "We have no test on crystals of molecules or on bands as narrow as its holes', whose masses depend strongly on the functional, and whose real carriers often hop as small polarons."}}, "run_times": {"this_property": ["r²SCAN+rVV10 single point with band energies, 5 runs (70 atoms, 20 k-points): from 27 s (bands at 30 k-points) to 5.7 min (bands at 320 k-points) on 16 vCPUs (Intel Xeon), summing to 12 min.", "BoltzTraP2, band interpolation and Boltzmann transport (70 atoms, 9 bands, 454 irreducible k-points): 4 s on 4 vCPUs (Intel Xeon).", "Together these used 3.1 vCPU-hours."]}}